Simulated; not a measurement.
{"formula": "ZrFeCoGa", "space_group": "F-43m", "property": "phonon spectrum", "method": {"name": "harmonic phonons by finite displacements in r²SCAN", "program": "The DFT code for the forces and phonopy 4.13 for the interpolation, with our own scripts for the force constants and sums", "known_error": "Our tests against measurement had no spectrum whose electrons changed their state."}, "notes": ["The remaining notes are on the crystal's structure and ground state.", "r²SCAN puts the magnetic metals Cr, Fe and Co too low in energy beside many of their compounds, so one that has been made can seem unstable, most of all where that element is among its competing phases.", "r²SCAN can give a metal moments that are too large, or that the real one lacks, and can choose the wrong order."], "caution": "Some of these results are doubtful; see the notes after them.", "structure": {"cell": {"a": 6.098}, "sites": [["Zr", "4a", 0, 0, 0], ["Fe", "4c", 0.25, 0.25, 0.25], ["Co", "4d", 0.75, 0.75, 0.75], ["Ga", "4b", 0.5, 0.5, 0.5]], "relaxed_in": "r²SCAN", "starting_structure": "a calculated one from the Open Quantum Materials Database"}, "values": {"has_imaginary_modes": null, "highest_frequency_cm-1": null, "mean_frequency_cm-1": null, "zero_point_energy_meV_per_atom": null, "vibrational_entropy_J_per_K_mol_atoms": null, "isochoric_heat_capacity_J_per_K_mol_atoms": null}, "ground_state": {"method": "r²SCAN", "program": "dft", "energy_above_hull_meV_per_atom": 220, "magnetic_order": "antiferromagnetic"}, "notes_on_the_results": {"notes": ["Those differ slightly, which adds to the error of any difference between the runs, and can by itself fail a check.", "The spectrum isn't settled, since shifts of the atoms by about 0.003 Å changed the energy or the moments by more than harmonic forces allow.", "So the following numbers, which the forces give all the same, don't count as values. They may be far off, and show neither that the crystal is stable nor that it would distort. They were found by frozen waves at 4 distinct wavevectors, interpolated by phonopy from a superlattice that is at least 8 Å across. Its magnetic state has less symmetry than its space group, as has any distortion that comes with it, which can split modes, and where it makes two kinds of one named point, the softer is listed. The lowest mode is 359i cm⁻¹ at X.", "At Γ the optical modes are at 113i, 184 (×2), 201 (×2), 208, 248 (×2) and 252 cm⁻¹. The whole spectrum's top is 280 cm⁻¹.", "On the zone's boundary, where a wave doubles the cell, the lowest mode at each point is 359i cm⁻¹ at X and 275i cm⁻¹ at L.", "With every imaginary mode, which is 16.1% of all, taken as a real one of the same size, the sums over the zone give a mean frequency of 176 cm⁻¹, a zero-point energy of 32.8 meV per atom, and at 298 K an entropy of 31.9 and a heat capacity of 23.4 J/(K·mol of atoms).", "The remaining notes are on the crystal's structure and ground state.", "In its magnetic order, a distortion strains the crystal by up to 2.2%, which is averaged out in the structure that is given."]}, "run_times": {"this_property": ["r²SCAN single point (8 atoms, 1,200 k-points, spin-polarised): 94 s on 16 vCPUs (Intel Xeon).", "r²SCAN single point, 23 runs (spin-polarised): from 3.3 min (8 atoms, 1,200 k-points) to 25 min (16 atoms, 600 k-points) on 16 vCPUs, summing to 4.1 h.", "phonopy, phonon spectrum and thermal properties from given force constants (4 atoms): 2 s on 4 vCPUs (AMD EPYC).", "Together these used 66 vCPU-hours."]}}